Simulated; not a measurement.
{"formula": "Ba2HfF8", "space_group": "Pnma", "property": "spin–orbit splittings at the band edges", "method": {"name": "r²SCAN with spin–orbit coupling", "program": "dft", "known_error": "In our tests on 11 semiconductors with no atom heavier than tellurium, r²SCAN's split-off energies were typically 5% under the measured ones (in Carrier and Wei, arXiv:cond-mat/0403409), while its gaps are usually too narrow, and its spin splittings have had only one test against measurement (Sakano et al., arXiv:1205.3005)."}, "notes": ["The bands, and so the gap, were made self-consistent with spin–orbit coupling, with no atom moved.", "The crystal has an inversion, which with time reversal keeps every level twofold, so no band's spins are split.", "Coordinates of k are in the reciprocal axes of the conventional cell.", "The remaining notes are on the crystal's structure and ground state.", "The gap of a halide in r²SCAN is typically 25 to 35% too narrow, by our tests."], "structure": {"cell": {"a": 9.692, "b": 5.6, "c": 11.897}, "sites": [["Ba", "4c", 0.0542, 0.25, 0.1603], ["Ba", "4c", 0.1387, 0.25, 0.5587], ["Hf", "4c", 0.2578, 0.25, 0.8588], ["F", "4c", 0.3528, 0.25, 0.0249], ["F", "4c", 0.3642, 0.25, 0.6929], ["F", "8d", 0.0932, 0.0111, 0.3628], ["F", "8d", 0.1435, 0.0168, 0.9619], ["F", "8d", 0.1573, 0.0119, 0.7547]], "relaxed_in": "r²SCAN", "starting_structure": "a guess, made by putting other elements into another crystal's structure, and relaxing or resizing it with learned potentials"}, "values": {"r²SCAN_gap_without_the_coupling_eV": 7.66, "r²SCAN_gap_with_the_coupling_eV": 7.64, "valence_top_at": "near k = (0, 0, 0.33)", "conduction_bottom_at": "Γ", "valence_spin_splitting_meV": 0, "valence_spin_splitting_coefficient_α_eV_Å": 0, "conduction_spin_splitting_meV": 0, "conduction_spin_splitting_coefficient_α_eV_Å": 0}, "ground_state": {"method": "r²SCAN", "program": "dft", "energy_above_hull_meV_per_atom": 0, "magnetic_order": "none"}, "notes_on_the_results": {"notes": ["Without the coupling, neither edge is a threefold level that lies clear of the other bands, so no split-off energy is given."]}, "run_times": {"this_property": ["r²SCAN+SOC single point with band energies (44 atoms, 16 k-points, with a search for the band edges over many further k-points): 71 s on 16 vCPUs (AMD EPYC)."]}}